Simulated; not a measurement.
{"formula": "GaAs", "space_group": "F-43m", "property": "a dopant's or impurity's charge states, levels and formation energy", "of": {"defect": "Br on As's site"}, "series": ["Guests on As's site in GaAs (F-43m)", "Br on As's site in different crystals"], "results": {"r²SCAN": {"method": {"name": "r²SCAN supercell at one k-point, searched from several starting structures in PBEsol, corrected for its size, and set against HSE06's band edges", "program": "VASP 6.6.1 for the supercells and the alignment of the band edges, and our DFT code for the host's permittivities, gap in HSE06 and competing phases, with our own scripts for the search, the relaxations and the size correction", "known_error": "As it's run here, against 16 measured levels of s and p elements on a site (12 in Si or Ge), this method was 0.09 eV off on average, or 7% of the gap (34% at worst), where guessing mid-gap is 31% off. That passed our mark. It gave no value for 2 more. The tests of the method as it's run here weren't blind: the calculation, and our rules for which values count, were refined after results on those cases had been seen, though nothing was fitted to them. Formation energies were checked only for 8 interstitial 3d metals in Si, and were 0.43 eV (16%) from measured ones on average, and mostly too low.", "formation_energies": "They are VASP's, all lowered by 0.02 eV, which is our DFT code's difference from it on single points at a charge of +2, each with its own elements. That is because VASP's PAW files here are lighter."}, "values": {"host_band_gap_in_HSE06_eV": 1.36, "stable_charges": [2, 1, 0], "further_charges_may_be_stable": true, "transition_levels": [{"charges": "+2/+1", "above_valence_band_eV": 1.21, "below_conduction_band_eV": 0.15}, {"charges": "+1/0", "above_valence_band_eV": 1.34, "below_conduction_band_eV": 0.02}], "formation_energy_with_fermi_level_at_valence_band_top_eV": {"+2": 0.34, "+1": 1.55, "0": 2.88}, "formation_energy_with_fermi_level_in_mid_gap_eV": 1.69, "growth_for_these_energies": {"favours_the_defect": "most", "chemical_potentials_from_elements_at_0_K_eV": {"Br": -1.34, "As": -0.9}, "in_equilibrium_with": ["elemental Ga", "solid Ga₃Br₅ (structure from our own calculations)"]}, "unpaired_electrons": {"+2": 0, "+1": 1, "0": 0}}, "bader_charges": {"method": "Bader's partition of r²SCAN's density in our DFT code, on VASP's structures and spins, in units of e. They are usually much smaller than formal charges.", "by_the_cell's_charge": {"+2": {"guest": -0.57, "atom_that_it_replaces": -0.77, "nearest_neighbours": [{"element": "Ga", "count": 4, "mean_charge": 0.82, "in_the_perfect_crystal": 0.77}]}, "+1": {"guest": -0.56, "atom_that_it_replaces": -0.77, "nearest_neighbours": [{"element": "Ga", "count": 4, "mean_charge": 0.76, "in_the_perfect_crystal": 0.77}]}, "0": {"guest": -0.6, "atom_that_it_replaces": -0.77, "nearest_neighbours": [{"element": "Ga", "count": 4, "mean_charge": 0.7, "in_the_perfect_crystal": 0.77}]}}}, "second_code": {"method": "Our DFT code repeated the stable states in r²SCAN as single points on VASP's structures and spins, with its own PAW files and its own energies of the elements. It then searched each for a lower electronic state, with the spin free and the atoms held. The structures, the band edges, any change in a larger supercell and any hydrogen-like estimate are taken from the first calculation, so those aren't checked.", "levels_above_valence_band": {"(+2/+1)": {"VASP_eV": 1.21, "dft_eV": 1.23, "difference_as_percent_of_the_gap": 1.3}, "(+1/0)": {"VASP_eV": 1.34, "dft_eV": 1.34, "difference_as_percent_of_the_gap": 0.1}}, "formation_energy_from_the_elements_in_mid_gap": {"VASP_eV": 1.28, "dft_eV": 1.26, "difference_as_percent": -1.9}, "search_by_charge": {"+2": "It found no state more than 0.05 eV lower.", "+1": "It found no state more than 0.05 eV lower.", "0": "It found no state more than 0.05 eV lower."}}, "g0w0": {"method": "Our DFT code ran G₀W₀ from r²SCAN, without spin–orbit coupling, on the host's own cell, with a k-mesh of 4×4×4, and on the defect's closed shells, with the supercell's 54 sites and one k-point. A closed shell's quasiparticle gives the level with the atoms held, and our own code corrects that for the cell's size, taking its charge as a point. VASP's energy of the relaxation that follows is added where an electron leaves, and subtracted where one arrives. A level that takes several electrons at once is the mean of its steps. These levels weren't converged in the cell's size or checked against measurements, and a d or f level can depend strongly on the functional from which G₀W₀ starts.", "host's_gap_eV": 1.41, "levels": {"(+2/+1)": {"r²SCAN's_level_as_percent_of_HSE06's_gap": 89, "G₀W₀'s_level_above_its_valence_band_eV": 1.37, "as_percent_of_its_gap": 97, "steps": [{"from_charge": 2, "to_charge": 1, "G₀W₀'s_level_with_the_atoms_held_eV": 1.45, "r²SCAN's_relaxation_energy_eV": 0.08}]}, "(+1/0)": {"r²SCAN's_level_as_percent_of_HSE06's_gap": 99, "G₀W₀'s_level_above_its_valence_band_eV": 1.33, "as_percent_of_its_gap": 94, "steps": [{"from_charge": 0, "to_charge": 1, "G₀W₀'s_level_with_the_atoms_held_eV": 0.08, "r²SCAN's_relaxation_energy_eV": 1.25}]}}}}, "HSE06": {"method": {"name": "HSE06 supercell at one k-point, with the atoms relaxed from where r²SCAN left them after a search in PBEsol, and corrected for its size", "program": "Our DFT code, after the semilocal runs in VASP 6.6.1, with our own scripts for the search, the relaxations and the size correction", "known_error": "As it's run here, against 18 measured levels of s and p elements on a site (13 in Si or Ge), this method was 0.08 eV off on average, or 9% of the gap (36% at worst), and mostly too high, where guessing mid-gap is 32% off. That passed our mark. The tests of the method as it's run here weren't blind: the calculation, and our rules for which values count, were refined after results on those cases had been seen, though nothing was fitted to them."}, "values": {"host_band_gap_eV": 1.36, "stable_charges": [2, 1, 0], "further_charges_may_be_stable": true, "transition_levels": [{"charges": "+2/+1", "above_valence_band_eV": 1.32, "below_conduction_band_eV": 0.04}, {"charges": "+1/0", "above_valence_band_eV": null, "below_conduction_band_eV": null}]}}, "DD-RSH-CAM": {"method": {"name": "DD-RSH-CAM supercell at one k-point, with the atoms relaxed from where r²SCAN left them after a search in PBEsol, and corrected for its size", "program": "Our DFT code, after the semilocal runs in VASP 6.6.1, with our own scripts for the search, the relaxations and the size correction", "known_error": "As it's run here, against 16 measured levels of s and p elements on a site (13 in Si or Ge), this method was 0.10 eV off on average, or 10% of the gap (42% at worst), and mostly too high, where guessing mid-gap is 31% off. That passed our mark. It gave no value for 2 more. The tests of the method as it's run here weren't blind: the calculation, and our rules for which values count, were refined after results on those cases had been seen, though nothing was fitted to them."}, "values": {"host_band_gap_eV": 1.57, "stable_charges": [2, 1, 0], "further_charges_may_be_stable": true, "transition_levels": [{"charges": "+2/+1", "above_valence_band_eV": 1.31, "below_conduction_band_eV": 0.26}, {"charges": "+1/0", "above_valence_band_eV": 1.34, "below_conduction_band_eV": 0.23}], "capture_of_a_carrier": {"charge_before": 1, "captures": "hole", "zero_phonon_line_eV": 1.31, "relaxation_energy_eV": 0.12, "mean_phonon_energy_meV": null, "huang_rhys_factor": null, "classical_barrier_to_nonradiative_capture_eV": null, "emission_peak_if_radiative_eV": 1.19, "emission_width_at_300_K_eV": 0.19}}}}, "agreement": "The functionals r²SCAN, HSE06 and DD-RSH-CAM agree that this defect can turn positive (a donor level), and that it is stable at a charge of +2, +1 and 0. A level counts here however deep it is, and needn't dope the crystal. Further charges may be stable in each. Of the levels that can be compared, (+2/+1) differs most: r²SCAN, HSE06 and DD-RSH-CAM put it 89%, 97% and 83% of the way up their gaps, and differ by 14% of the gap. Levels that aren't settled in HSE06 are left out of this comparison, and may differ more. These results aren't independent: the hybrids start from r²SCAN's structures and spins, or from each other's, and try no other charge, and r²SCAN takes HSE06's band edges.", "formation_energy_from_the_elements_in_mid_gap": {"about": "The guest comes from its element at 0 K, and any atom that it replaces returns to its own, so no compound limits their chemical potentials. The Fermi level is in the middle of HSE06's gap, and each method has its own lowest charge there. The elements have r²SCAN's structures and magnetic orders in each method, but for weak moments and moves worth under 0.05 eV, and any change that r²SCAN found in a larger supercell is added in each. Unless it's noted otherwise, the r²SCAN and rev-vdW-DF2 values are VASP's, shifted by our DFT code's difference from it on single points in r²SCAN. The HSE06 value comes from the same code and supercells as its levels, with no dispersion forces. The rev-vdW-DF2 value comes from single points in VASP on r²SCAN's structures and spins, at each charge within 0.5 eV of the lowest in r²SCAN. HSE06's and rev-vdW-DF2's formation energies haven't been checked against measurements.", "r²SCAN": {"program": "VASP, shifted towards our DFT code", "charge": 2, "energy_eV": 1.26}, "HSE06": {"program": "our DFT code", "charge": 2, "energy_eV": 1.18, "by_charge_with_fermi_level_at_valence_band_top_eV": {"+2": -0.18, "+1": 1.14}}, "rev-vdW-DF2": {"program": "VASP, shifted towards our DFT code", "charge": 2, "energy_eV": 1.21}, "agreement": {"on_the_sign": "they agree", "spread_eV": 0.08, "spread_as_percent_of_the_mean_size": 7}}, "explaining_quantities": {"about": "These are for the first supercell, and the charges that came out stable, except those whose energy is only an estimate. Each functional relaxes from the last one's structure, and stops once it's predicted to gain under 8 meV more (16 in r²SCAN, after its first step), so distances may be a few hundredths of an Å off its own minimum, or still the last one's. One k-point can split bonds that should be equal, by as much as 6% for a soft centre in a narrow gap, and so a splitting of that size doesn't show a real distortion. A guest's move off its site may be false too. Orbitals are Kohn–Sham ones at the supercell's one k-point, which misses the band edges, and count from that functional's own valence-band top with no correction for the cell's charge, so they aren't transition levels. The nearest atoms needn't all be bonded.", "host_band_edges_on_r²SCAN's_structure_with_the_mean_potentials_aligned": {"r²SCAN": {"valence_band_top_eV": 0.0, "conduction_band_bottom_eV": 0.93}, "HSE06": {"valence_band_top_eV": -0.17, "conduction_band_bottom_eV": 1.19}}, "host_static_permittivity_in_r²SCAN_principal_values": [13.6, 13.6, 13.6], "r²SCAN": {"moments_and_shares": "within VASP's atomic spheres", "nearest_atoms_of_the_replaced_atom_Å": {"Ga": [2.45, 2.45, 2.45, 2.45]}, "by_charge": {"+2": {"nearest_atoms_Å": {"Ga": [2.72, 2.73, 2.83, 2.84]}, "guest_off_its_site_Å": 0.06, "largest_move_of_a_host_atom_Å": 0.35, "the_cell's_moment_μB": 0, "highest_filled_orbital": {"eV": -0.27, "percent_on_the_guest": 1}, "lowest_empty_orbital": {"eV": 1.42, "percent_on_the_guest": 9}}, "+1": {"no_atom_moved_in_this_functional": true, "nearest_atoms_Å": {"Ga": [2.67, 2.68, 2.73, 2.73]}, "guest_off_its_site_Å": 0.1, "largest_move_of_a_host_atom_Å": 0.28, "the_cell's_moment_μB": 1, "moment_on_the_guest_μB": 0.05, "highest_filled_orbital": {"eV": 1.29, "percent_on_the_guest": 11}, "lowest_empty_orbital": {"eV": 1.57, "percent_on_the_guest": 9}}, "0": {"nearest_atoms_Å": {"Ga": [2.52, 2.54, 2.88, 2.95]}, "guest_off_its_site_Å": 0.83, "largest_move_of_a_host_atom_Å": 0.87, "the_cell's_moment_μB": 0, "highest_filled_orbital": {"eV": 0.07, "percent_on_the_guest": 8}, "lowest_empty_orbital": {"eV": 1.6, "percent_on_the_guest": 4}}}}, "HSE06": {"moments_and_shares": "Hirshfeld's and Voronoi's, in our DFT code", "nearest_atoms_of_the_replaced_atom_Å": {"Ga": [2.45, 2.45, 2.45, 2.45]}, "by_charge": {"+2": {"no_atom_moved_in_this_functional": true, "nearest_atoms_Å": {"Ga": [2.72, 2.73, 2.83, 2.84]}, "guest_off_its_site_Å": 0.06, "largest_move_of_a_host_atom_Å": 0.35, "the_cell's_moment_μB": 0, "highest_filled_orbital": {"eV": -0.34, "percent_on_the_guest": 1}, "lowest_empty_orbital": {"eV": 1.83, "percent_on_the_guest": 10}}, "+1": {"nearest_atoms_Å": {"Ga": [2.68, 2.68, 2.75, 2.75]}, "guest_off_its_site_Å": 0.1, "largest_move_of_a_host_atom_Å": 0.29, "the_cell's_moment_μB": 1, "moment_on_the_guest_μB": 0.11, "highest_filled_orbital": {"eV": 1.43, "percent_on_the_guest": 11}, "lowest_empty_orbital": {"eV": 1.99, "percent_on_the_guest": 9}}}}, "DD-RSH-CAM": {"moments_and_shares": "Hirshfeld's and Voronoi's, in our DFT code", "nearest_atoms_of_the_replaced_atom_Å": {"Ga": [2.45, 2.45, 2.45, 2.45]}, "by_charge": {"+2": {"nearest_atoms_Å": {"Ga": [2.7, 2.71, 2.8, 2.81]}, "guest_off_its_site_Å": 0.06, "largest_move_of_a_host_atom_Å": 0.32, "the_cell's_moment_μB": 0, "highest_filled_orbital": {"eV": -0.33, "percent_on_the_guest": 1}, "lowest_empty_orbital": {"eV": 1.84, "percent_on_the_guest": 10}}, "+1": {"no_atom_moved_in_this_functional": true, "nearest_atoms_Å": {"Ga": [2.67, 2.68, 2.73, 2.73]}, "guest_off_its_site_Å": 0.1, "largest_move_of_a_host_atom_Å": 0.28, "the_cell's_moment_μB": 1, "moment_on_the_guest_μB": 0.11, "highest_filled_orbital": {"eV": 1.44, "percent_on_the_guest": 10}, "lowest_empty_orbital": {"eV": 2.02, "percent_on_the_guest": 9}}, "0": {"nearest_atoms_Å": {"Ga": [2.52, 2.52, 2.87, 2.96]}, "guest_off_its_site_Å": 0.84, "largest_move_of_a_host_atom_Å": 0.84, "the_cell's_moment_μB": 0, "highest_filled_orbital": {"eV": 0.08, "percent_on_the_guest": 7}, "lowest_empty_orbital": {"eV": 2.02, "percent_on_the_guest": 5}}}}}, "structure": {"host": {"relaxed_in": "r²SCAN", "relaxed_by": "our DFT code", "cell": {"a": 5.668}, "sites": [["Ga", "4a", 0, 0, 0], ["As", "4c", 0.25, 0.25, 0.25]], "starting_structure": "a measured one from the Crystallography Open Database"}, "defect_in_r²SCAN": {"supercell_vectors_Å": [[-8.502, 0.0, 8.502], [0.0, 8.502, 8.502], [-8.502, 8.502, 0.0]], "the_16_nearest_atoms_from_the_guest_by_charge_Å": {"+2": [["Ga", 1.59, -1.53, 1.6], ["Ga", -1.6, -1.52, -1.6], ["Ga", 1.6, 1.69, -1.61], ["Ga", -1.62, 1.69, 1.61], ["As", 2.84, -2.79, -0.03], ["As", 0.02, -2.79, -2.85], ["As", -0.04, -2.79, 2.85], ["As", -2.86, -2.79, 0.03], ["As", 2.84, 0.03, -2.85], ["As", 2.85, 0.1, 2.86], ["As", -2.86, 0.04, 2.85], ["As", -2.87, 0.1, -2.86], ["As", 2.85, 2.91, 0.04], ["As", 0.03, 2.91, 2.86], ["As", -0.05, 2.92, -2.86], ["As", -2.87, 2.92, -0.05]], "+1": [["Ga", -1.57, -1.48, -1.57], ["Ga", 1.57, -1.5, 1.57], ["Ga", -1.56, 1.63, 1.54], ["Ga", 1.54, 1.63, -1.56], ["As", -0.03, -2.77, 2.85], ["As", 2.85, -2.77, -0.04], ["As", 0.02, -2.76, -2.86], ["As", -2.86, -2.76, 0.02], ["As", -2.85, 0.08, 2.84], ["As", 2.85, 0.12, 2.85], ["As", 2.84, 0.08, -2.86], ["As", -2.86, 0.13, -2.86], ["As", 0.02, 2.94, 2.84], ["As", 2.84, 2.94, 0.01], ["As", -2.85, 2.94, -0.04], ["As", -0.04, 2.94, -2.86]], "0": [["Ga", 0.94, -1.58, 1.73], ["Ga", 0.99, 1.73, -1.57], ["Ga", -2.59, -0.92, -0.88], ["Ga", -2.63, 0.91, 0.97], ["As", 2.12, 0.03, -2.82], ["As", 2.11, -2.88, 0.08], ["As", 2.11, 2.97, 0.14], ["As", 2.1, 0.09, 3.01], ["As", -1.0, -2.61, -2.58], ["Ga", 3.47, -1.37, -1.31], ["As", -1.03, 2.7, 2.72], ["Ga", 3.48, 1.47, 1.52], ["As", -0.8, 2.9, -2.75], ["As", -0.83, -2.77, 2.92], ["Ga", 0.49, -1.37, -4.07], ["Ga", 0.5, -4.11, -1.36]]}}}, "notes": {"on all the methods": ["Charges from +2 to 0 were calculated, in a supercell of 54 atoms whose images lie 12.0 Å apart. There, at one mean-value k-point, away from Γ, VASP relaxed 34 defect structures with PBEsol, and then, with r²SCAN, the best at each charge that the defect held. A relaxation stops, often at its first step in the second functional, once it is predicted to gain under 4 meV more in the first or 8 meV in the second (16 after its first step), and that gain is counted. One that runs out of steps may have up to 50 meV left. The size correction (after Kumagai and Oba) uses a static permittivity of 13.6. Of the structures in PBEsol, 20 began from random distortions, at charges of +2, +1 and 0. Where PBEsol left other forms near the best there, the lowest few were relaxed in r²SCAN too. Last, two in PBEsol began from the best structure of a nearby charge. That stage, with its finds carried to nearby charges, lowered the first supercell's own state by 0.19 eV at 0.", "With r²SCAN, VASP also ran the states that are stable or nearly so in a larger supercell, of 128 atoms whose images lie 16.0 Å apart, but at a charge of +1, a carrier that was held in the first cell didn't stay localised there by our test, which can be too strict. So they all keep the first cell's energies, of which that state's is less sure than usual.", "Only the nearest neighbours are listed, so longer bonds may be left out.", "Every value leaves out spin–orbit coupling, which in r²SCAN narrows the host's gap by 0.11 eV (11%).", "The host was relaxed with its symmetry kept. On a coarser k-mesh that both codes took, VASP's gap with the supercell's PAW files differs from our DFT code's in HSE06 by −0.016 eV (−1.2%), and in DD-RSH-CAM by −0.075 eV (−4.7%). The conduction-band bottom is set by our DFT code's gap, so depths below it from VASP's cells would change by as much against VASP's own.", "DD-RSH-CAM's share of exact exchange comes from the electronic permittivity in r²SCAN, and wasn't made self-consistent. Fitted to the screening in the random-phase approximation on r²SCAN's bands, its inverse range is 1.20 Å⁻¹.", "The search can still miss a lower structure. In 91 settled defects of a random sample, twelve further random starting structures at each charge that they held lowered the least energy at some Fermi level by over 0.1 eV in 11, in r²SCAN's first supercell. The median of those falls was 0.4 eV (17% of the gap), and the largest 1.9 eV. Counting unstable charges too, 27 of 424 states fell by over 0.1 eV. This record's values include no such further random structures.", "At a charge of 0, the stage with random starts replaced the search's earlier state, for a gain of under 0.5 eV. That earlier state didn't go on to any larger supercell or hybrid, where it could be the lower. ", "These energies are the first supercell's alone, at one k-point. ", "To scale any error here, 0.1 eV is 7.4% of this crystal's gap in HSE06. The tests and other runs of ours that the methods' notes cite mostly used earlier builds of the programs."], "on r²SCAN": ["Aligned by the mean electrostatic potential, HSE06's valence-band top lies 0.17 eV below r²SCAN's, and its conduction-band bottom 0.25 eV above r²SCAN's, whose gap is 0.93 eV with the supercell's settings. Unless it is said below, a deep level stays put while those edges move, so its depth changes by that edge's shift.", "At a charge of +2, it has 4 Ga at 2.72 to 2.84 Å, where As had 4 Ga at 2.45 Å. At a charge of +1, with one unpaired electron and 54% of the atoms' spin on three Ga and one Br, it has 4 Ga at 2.67 to 2.73 Å, where As had 4 Ga at 2.45 Å. At a charge of 0, it has 4 Ga at 2.52 to 2.95 Å, where As had 4 Ga at 2.45 Å, and lies 0.8 Å off the site, and 2 Ga atoms have moved 0.7 to 0.9 Å off their sites.", "The search stops at a charge of 0, though the defect may have room for more electrons. So a level may be missing, and the formation energy too high where the Fermi level is high.", "These further numbers aren't settled. At a charge of +1 the search for a trapped electron found one that is bound by 0.06 eV, but only 22% of it lies on its leading atom. The distortion that traps the electron costs 0.19 eV, so that its light would peak at 1.11 eV.", "Br₂ is taken as no richer than at 1000 K and 1 bar, and all else is at 0 K.", "The level (+1/0) lies inside r²SCAN's own conduction band, and would leave the gap if it moved with that edge to HSE06's. The charge +1 is stable by only 0.06 eV, which is within this method's error, so it may not be stable at all.", "The chemical potentials rest on energies at 0 K in r²SCAN, by our DFT code, of the elements, the host and any competing phases, each relaxed within its symmetry and searched for lower magnetic states in small cells. Those phases were picked from lists of known and predicted crystals by earlier calculations and learned potentials' estimates, so one may have been missed. Unmeasured cells that seem to be only the host with a little of the guest weren't counted.", "The potentials depend on a compound of which our lists have no measured structure. If it isn't really so stable, the defect would usually cost less."], "on HSE06": ["Our DFT code then relaxed the perfect cell and three of the defect's structures in HSE06, on the same lattice. The perfect cell's atoms hardly moved. The valence-band top is the perfect cell's highest level, moved by HSE06's step from its k-point to the true top, and the gap of 1.4 eV is HSE06's by our DFT code.", "At each structure's end our DFT code searched for a lower electronic state, with the net spin free. The atoms were held in that search, so it can miss a state that is lower only once they have moved. For the states that count it found none more than 0.03 eV lower.", "As the Fermi level rises through the gap, the defect's charge goes from +2 to +1, then 0. (+2/+1) lies 1.32 eV above the valence-band top and 0.04 eV below the conduction-band bottom. (+1/0) isn't settled: at a charge of 0, a further electron may well be held like the one before it, but this method can't show by how much. It isn't known whether the defect can turn negative.", "Counting from the valence-band top, the study from r²SCAN's energies, in the same gap, has (+2/+1) at 1.21 eV; (+1/0) at 1.34 eV.", "At a charge of +2, it has 4 Ga at 2.72 to 2.84 Å, where As had 4 Ga at 2.45 Å. At a charge of +1, with one unpaired electron and 41% of the atoms' spin on two Ga and one Br, it has 4 Ga at 2.68 to 2.75 Å, where As had 4 Ga at 2.45 Å.", "At a charge of 0 it can rearrange, but the best such structure that was found misses being stable by 0.01 eV where it comes nearest: it has 4 Ga at 2.52 to 2.97 Å, where As had 4 Ga at 2.45 Å, and lies 0.8 Å off the site, and 2 Ga atoms have moved 0.7 to 0.9 Å off their sites.", "The defect's own relaxation in HSE06 gained 0.00 eV at +2, 0.01 eV at +1 and 0.02 eV at 0.", "The search stops at a charge of 0, though the defect may have room for more electrons. So a level may be missing where the Fermi level is high.", "These further numbers aren't settled. By HSE06's own states, at +2, +1 and 0, (+1/0) lies 0.01 eV inside the conduction band."], "on DD-RSH-CAM": ["Our DFT code then relaxed the perfect cell and three of the defect's structures in DD-RSH-CAM, on the same lattice. The perfect cell's atoms hardly moved. The valence-band top is the perfect cell's highest level, moved by DD-RSH-CAM's step from its k-point to the true top, and the gap of 1.6 eV is DD-RSH-CAM's by our DFT code. DD-RSH-CAM's share of exact exchange falls from 100% at short range to 9% at long range, which is the inverse of the crystal's electronic permittivity, and is half way between at 0.4 Å.", "At each structure's end our DFT code searched for a lower electronic state, with the net spin free. The atoms were held in that search, so it can miss a state that is lower only once they have moved. For the states that count it found none more than 0.03 eV lower.", "As the Fermi level rises through the gap, the defect's charge goes from +2 to +1, then 0. (+2/+1) lies 1.31 eV above the valence-band top and 0.26 eV below the conduction-band bottom. (+1/0) lies 1.34 eV above the valence-band top and 0.23 eV below the conduction-band bottom. No negative state was found to be stable in the gap.", "Counting from the valence-band top, the study from r²SCAN's energies, in HSE06's gap of 1.4 eV, has (+2/+1) at 1.21 eV; (+1/0) at 1.34 eV. That puts (+2/+1) 0.15 eV and (+1/0) 0.02 eV below HSE06's conduction-band bottom.", "At a charge of +2, it has 4 Ga at 2.70 to 2.81 Å, where As had 4 Ga at 2.45 Å. At a charge of +1, with one unpaired electron and 46% of the atoms' spin on three Ga and one Br, it has 4 Ga at 2.67 to 2.73 Å, where As had 4 Ga at 2.45 Å. At a charge of 0, it has 4 Ga at 2.52 to 2.96 Å, where As had 4 Ga at 2.45 Å, and lies 0.8 Å off the site, and 2 Ga atoms have moved 0.7 to 0.8 Å off their sites.", "The defect's own relaxation in DD-RSH-CAM gained 0.01 eV at +2, 0.00 eV at +1 and 0.04 eV at 0.", "At a charge of +1 the defect can capture a hole from the valence-band top, which frees 1.31 eV. The atoms then move, by 1.5 amu^½ Å in mass-weighted distance, and give 0.12 eV to phonons, so the emission peaks at 1.19 eV. Of that relaxation, 0.04 eV is the correction for the cell's size, mostly for the ions' polarisation beyond it. The motion and its forces are only those within the cell. They relax too little within the cell for the phonons' energy to be told from noise, but by a classical estimate the band is 0.19 eV wide at half its height at 300 K. As it came, that energy is 24 meV, for a Huang–Rhys factor of 5.0, which is only for information. The two states' parabolas cross 2.9 eV up, which is the classical barrier to capture without light. Any error in DD-RSH-CAM's gap passes into these energies. With so little relaxation the barrier can't be told from noise either. This hybrid's light, as it's calculated here, wasn't checked against measurement. In r²SCAN a carrier at a charge of +1 didn't stay localised in the larger supercell. The hybrid wasn't run there, so the first cell's small size may be what holds its own, and this capture's numbers are less sure. This capture's relaxation rests on one k-point in the first supercell, and has no usable check on more. ", "The search stops at a charge of 0, though the defect may have room for more electrons. So a level may be missing where the Fermi level is high.", "The charge +1 is stable by only 0.02 eV, which is within this method's error, so it may not be stable at all."]}, "run_times": ["HSE06 single point, with a search for lower states, in our DFT code (54 atoms): 153 s on 8 vCPUs (AMD EPYC).", "HSE06 relaxation, with a search for lower states, in our DFT code (54 atoms): 97 s on 8 vCPUs (AMD EPYC).", "HSE06 band edges of the host in our DFT code (2 atoms): 4 s on 16 vCPUs (AMD EPYC).", "HSE06 relaxation, with a search for lower states, in our DFT code, 3 runs (54 atoms): 12 to 18 s each on one H200.", "DD-RSH-CAM single point, with a search for lower states, in our DFT code (54 atoms): 197 s on 8 vCPUs (AMD EPYC).", "DD-RSH-CAM relaxation, with a search for lower states, in our DFT code (54 atoms): 93 s on 8 vCPUs (AMD EPYC).", "DD-RSH-CAM band edges of the host in our DFT code (2 atoms): 6 s on 16 vCPUs (AMD EPYC).", "DD-RSH-CAM relaxation, with a search for lower states, in our DFT code, 3 runs (54 atoms): 17 to 27 s each on one H200.", "DD-RSH-CAM single point, with a search for lower states, in our DFT code (54 atoms): 16 s on one H200.", "HSE06 single point of a reference in our DFT code, 2 runs (2 to 4 atoms): 9 to 28 s each on 8 vCPUs (AMD EPYC).", "r²SCAN single point, with a search for lower states, in our DFT code, 4 runs (54 atoms): 32 to 195 s each on 8 vCPUs (AMD EPYC, Intel Xeon).", "r²SCAN single point of a reference in our DFT code, 2 runs (2 to 4 atoms): 5 s each on 8 vCPUs (AMD EPYC, Intel Xeon).", "G₀W₀ of the host in our DFT code (2 atoms): 6 s on 16 vCPUs (AMD EPYC).", "G₀W₀ of a doped supercell in our DFT code, 2 runs (54 atoms): 76 to 77 s each on 16 vCPUs (Intel Xeon)."]}